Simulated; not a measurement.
{"formula": "LiAg2In", "space_group": "Fm-3m", "property": "Bader charges", "method": {"name": "r²SCAN, with Bader's analysis of the density", "program": "our DFT code", "known_error": "In our tests on over 100 crystals, our DFT code's and VASP's mean charges of an element differed by 0.01 e in the median, and by about 0.3 e at most, in perchlorates, where our DFT code's match a calculation with all the electrons."}, "notes": ["A Bader charge is not an oxidation state: in a salt it's usually smaller, and in an alloy it also counts how the atoms share the space.", "Our own script averages the atoms' charges, and gives any maximum of the density on a bond between two like atoms of a non-metal or metalloid to those atoms.", "Electrons between the atoms, as in an electride, count as an atom's unless the density has a maximum there."], "values": {"mean_charges_e": {"Li": 0.87, "Ag": -0.52, "In": 0.18}, "mean_basin_volumes_Å3": {"Li": 3.6, "Ag": 23.2, "In": 20.9}}, "structure": {"cell": {"a": 6.571}, "sites": [["Li", "4a", 0, 0, 0], ["Ag", "8c", 0.25, 0.25, 0.25], ["In", "4b", 0.5, 0.5, 0.5]], "relaxed_in": "r²SCAN", "starting_structure": "a measured one from the Crystallography Open Database"}, "ground_state": {"method": "r²SCAN", "program": "our DFT code", "energy_above_hull_meV_per_atom": 0, "magnetic_order": "none"}, "run_times": {"this_property": ["Our DFT code, r²SCAN single point with Bader charges (4 atoms, 14×14×14 k-mesh): 8 s on 4 vCPUs (AMD EPYC)."]}}